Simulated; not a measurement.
{"formula": "LaIrP", "space_group": "I4_1md", "property": "electric field gradients and quadrupole couplings", "method": {"name": "r²SCAN", "program": "dft", "known_error": "These runs use's own PAW data, which differ from the ground state's."}, "notes": ["The gradients are for atoms at rest. Vzz is the tensor's principal value of largest size. A coupling is the size of eQVzz/h, for the isotope's tabulated quadrupole moment Q (Stone, IAEA, INDC(NDS)-0833, 2021).", "Spin–orbit coupling is left out, which can move the gradients at and beside Ir. In our tests it moved some heavy elements' by next to nothing, and Bi's in Bi₂Se₃ by over half.", "The remaining notes are on the crystal's structure and ground state.", "A real form can lie above another if it is made at high pressure or temperature. DFT can also misrank two forms, as r²SCAN puts rutile above anatase, and hcp Co above bcc."], "caution": "Some of these results are doubtful; see the notes after them.", "values": {"sites": {"La": {"Vzz_1e21_V_per_m2": 2.8, "asymmetry": 0.75, "isotope": "139La", "quadrupole_coupling_size_MHz": 14.0, "highest_NQR_line_MHz": 2.81}, "Ir": {"Vzz_1e21_V_per_m2": 43.8, "asymmetry": 0.2, "Vzz_axis": "at right angles to c", "isotope": "191Ir", "quadrupole_coupling_size_MHz": 865, "highest_NQR_line_MHz": 435}, "P": {"Vzz_1e21_V_per_m2": -1.36, "asymmetry": 0.14}}}, "structure": {"cell": {"a": 4.161, "c": 14.307}, "sites": [["La", "4a", 0, 0, 0], ["Ir", "4a", 0, 0, 0.4115], ["P", "4a", 0, 0, 0.5788]], "relaxed_in": "r²SCAN", "starting_structure": "a calculated one from the Materials Project"}, "ground_state": {"method": "r²SCAN", "program": "dft", "energy_above_hull_meV_per_atom": 36, "magnetic_order": "none"}, "notes_on_the_results": {"notes": ["By Löwdin's projections in the DFT code, Ir's d orbitals hold 8.13 electrons, and dxy + dx²−y² − (dxz + dyz)/2 − dz² is −0.21, with z along the axis of Vzz. These counts move charge from anions to cations, so they compare only between sites with like neighbours, and to about 0.03 electron. A positive imbalance makes Vzz more positive, but uneven p orbitals, which aren't counted, often outweigh it.", "The gradient at Ir is less sure than the known error says.", "At La and P, a coarser mesh of k-points may change the gradient by up to a quarter, or by 0.04 × 10²¹ V/m² where it is small.", "The remaining notes are on the crystal's structure and ground state.", "The crystal lies 36 meV per atom above another structure of this formula, one from Alexandria in space group P2_13."]}, "run_times": {"this_property": ["r²SCAN single point with electric field gradients (6 atoms, 3,200 k-points): 54 s on 4 vCPUs (Intel Xeon).", "r²SCAN single point with electric field gradients on a coarser k-mesh as a check (6 atoms, 1,728 k-points): 34 s on 4 vCPUs (Intel Xeon).", "r²SCAN single point (6 atoms, 800 k-points): 21 s on 4 vCPUs (AMD EPYC).", "Together these used 7.3 vCPU-minutes."]}}